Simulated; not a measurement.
{"property": "capture of carriers at a defect's level", "host": "α-quartz SiO₂", "formula": "SiO2", "space_group": "P3_221", "defect": "Ge on a site of Si next to Ge on a site of Si", "symbol": "Ge_Si–Ge_Si", "level": "(0/-1)", "series": ["Capture at the levels of Ge_Si–Ge_Si in α-quartz SiO₂", "Capture at the (0/-1) level of Ge_Si in α-quartz SiO₂, alone and with a neighbouring defect"], "method": "Every value is calculated by DFT, and not measured, in our plane-wave PAW DFT code. Each is under its method's name: the screened hybrid HSE06; DD-r²SCAN, which is r²SCAN with a share of 1/ε∞ = 0.417 of unscreened exact exchange; the middle-range hybrid HISS; or plain r²SCAN, whose gap is too narrow. The cell has 144 sites, on r²SCAN's lattice, with one mean-value k-point and smooth cutoffs centred on 510 eV (HSE06 and HISS) and 540 eV (DD-r²SCAN and r²SCAN). Each charge's start came from a search of many sites, shapes and spins in r²SCAN and HSE06, on an earlier build. HSE06 relaxed those starts. To find two states that a downhill path joins, one charge's structure is then given the other charge and relaxed. Each method relaxed both states at those spins, and followed each along the line through the minima, with closed shells kept unpolarised. Lower electronic states were searched for at both minima's structures, and not at the other points. The points take a looser SCF tolerance than the default, which moved a test's energy by under 0.2 meV. Where the carrier leaves its orbital on the defect, the difference of the two curves is extended as a straight line. Levels have Kumagai and Oba's correction (Phys. Rev. B 89, 195205), and count from that method's own band edges. The ions beyond the cell are added, as a second vibration that a point charge displaces, to the relaxation energies, Huang–Rhys factors, light, barriers and cross-sections. Cross-sections follow Alkauskas, Yan and Van de Walle (Phys. Rev. B 90, 075202), on each method's anharmonic curves. All take HSE06's electron–phonon coupling with the bands within 26 meV of the edge, uncorrected for the cell's charge, and a point charge's Sommerfeld factor at HSE06's harmonic mean mass. That analysis is by our own code. There is no spin–orbit coupling, dispersion term, vibrational entropy or narrowing of the gap by vibrations.", "lab_check": {"result": "This kind missed most of the marks that were set before it was compared with measurements. Only its levels passed. The figures are HSE06's, mostly for Si, Ge and GaN, and no gate oxide or silicon nitride was checked.", "levels": "Passed in HSE06 and DD-r²SCAN, and missed in the other two. 55 of 57 were found, and missed by 0.13 eV on average (10% of the gap), and by up to 0.67. DD-r²SCAN's missed by 0.13, HISS's by 0.18 and r²SCAN's by 0.28. Differences within a host missed by 0.14 eV, which is 90% of their mean size, though those over 0.2 eV had the right sign in 93% of pairs. The only three in oxides (Ga₂O₃ and ZnO) were all about 0.4 eV too shallow (34 to 71% of their depth). HSE06's gaps of GaN and AlN are 8% too narrow, and the other hybrids' 5 to 16% too wide. Oxides' gaps may be further off.", "relaxation_energies": "Missed. 20 were too large by 0.17 eV on average (53% of the measured mean), as an offset and not a factor, and the other hybrids' were larger still. In GaN about 0.07 eV of that comes from how the measured ones are defined. Changes within a host were good to 28%, and those over 0.1 eV had the right sign in 96% of pairs. Ten phonon energies were 37% too low, largely as they leave out the ions beyond the cell.", "light": "Missed. All 16 energies were too low, by 0.45 eV on average (17%; DD-r²SCAN's missed by 12% and HISS's by 11%) and by up to 1.3 in ZnO, though changes over 0.2 eV within a host all had the right sign. Ten widths in GaN were within 11% on average, but their order was unreliable.", "cross_sections": "Missed badly. 30 of 44 got a value. The 16 that release under three times their relaxation energy were off by a median factor of 10, and by up to 10⁵. The other 14 were off by a median factor of about 6,000, and by up to 10¹⁰ or more, nearly all too low, as were all 7 at attractive centres.", "barriers": "Missed. The cross-sections' own had a value for only 11, which missed by 0.02 eV on average, or as much as their size. Of the 16 classical barriers on the curves, 8 were under 0.1 eV, and the rest were 0.12 to 2.3 eV. So a high barrier or a small cross-section here doesn't show that the real capture is slow."}, "known_error": "A random sample, of 69 levels of 25 defects, was repeated in HSE06 in a cell about twice as large, at one k-point. In gaps over 2 eV the levels moved by 0.3% of the gap on average, the relaxation energies by 1.5% of their mean and the barriers by 5% of theirs. In narrower gaps those were 1.3%, 7% and 27%, the last mostly in a few cases. Cross-sections typically moved under twofold, but at worst by over 10⁵ (in Ge). By the later, fuller set of those repeats, about one in nine distances between the minima, and one in seven Huang–Rhys factors, moved by 10% or more. Searching 26 crossings in all coordinates changed their barriers by about 20% of their mean, and lowered 5 by over 0.1 eV. In a small cell, VASP's HSE06 repeated 172 sums of the two relaxation energies to 0.3% of their mean in the wider gaps, and to 0.5% in the narrower. In one more it ended in another electronic state, and was 55% higher. A barrier that rests on an extended curve is rough. Searching 61 defects again, with three times the random moves, found a lower state at 7 of their 183 stable charges (4%).", "definitions": "Q is the mass-weighted distance along the straight line from the higher charge's minimum (x = 0) to the lower's (x = 1). A charge's relaxation energy is its energy at the other's structure above its own minimum. Its phonon energy is from the cell's curvature along Q about that minimum, and its Huang–Rhys factor counts the phonons in its relaxation. A barrier on the curves is the least classical energy at which the two states meet, with the carrier at its band's edge. Tunnelling or a crossing off the line can make a real activation energy far lower, and a repulsive centre's field adds to it. Marcus's is (released − λ)²/4λ, for the mean relaxation energy λ, where the two are within twofold. A capture is inverted if it releases more than the final charge's relaxation energy. Light's energies are vertical ones, between the level and that band's edge. They're given where they lie in the gap and both charges keep the carrier on the defect, and don't show that it glows. A width is at half height, for a Gaussian. It takes one vibration along the line for all those in the cell, and so is narrower than they would give wherever soft and stiff ones both take part. A cross-section is for direct capture by many phonons alone, into one final structure, and is the coefficient over √(3kT/m), with the density-of-states mass. It leaves out capture through excited or hydrogen-like states, other vibrations, Auger capture and light, so a real one can be far larger. The carrier is taken to be in its band, though many oxides trap holes by themselves. A host's atom between the sites, with an empty site beside it, has sometimes just swung aside by about 1 Å, with its bonds whole. A small v is a vacancy.", "notes_with_values_in_HSE06_unless_they_name_another_method": ["Some of these results are doubtful; see the notes after them."], "band_gap_eV": {"HSE06": 7.82, "DD-r²SCAN": 10.58, "HISS": 8.97, "r²SCAN": 6.61}, "level_above_valence_band_eV": {"HSE06": 7.04, "DD-r²SCAN": 8.99, "HISS": 8.02, "r²SCAN": 5.99}, "distance_between_the_minima_u½Å": {"HSE06": 4.9, "DD-r²SCAN": 5.14, "HISS": 5.13, "r²SCAN": 4.9}, "longest_move_of_an_atom_Å": {"HSE06": 0.57, "DD-r²SCAN": 0.62, "HISS": 0.62, "r²SCAN": 0.57}, "part_of_each_relaxation_energy_from_ions_beyond_the_cell_eV": 0.33, "states": [{"charge": 0, "net_spin_μB": 0, "structure_in_HSE06": "One Ge lies on a 4-fold site of Si, with 4 O at 1.72 to 1.73 Å. One Ge lies on a 4-fold site of Si, with 4 O at 1.72 to 1.73 Å. Those two atoms are 3.16 Å apart.", "relaxation_energy_eV": {"HSE06": 2.74, "DD-r²SCAN": 3.04, "HISS": 3.0, "r²SCAN": 2.63}, "phonon_energy_meV": {"HSE06": 30, "DD-r²SCAN": 31, "HISS": 30, "r²SCAN": 29}, "Huang_Rhys_factor": {"HSE06": 83.0, "DD-r²SCAN": 91.0, "HISS": 91.0, "r²SCAN": 81.0}}, {"charge": -1, "net_spin_μB": 1, "structure_in_HSE06": "One Ge lies on a 4-fold site of Si, with 4 O at 1.79 to 1.92 Å. One Ge lies on a 4-fold site of Si, with 4 O at 1.72 to 1.75 Å. Those two atoms are 2.88 Å apart.", "relaxation_is_a_rough_one_from_an_extended_curve_in": "HSE06, DD-r²SCAN, HISS and r²SCAN", "relaxation_energy_eV": {"HSE06": 2.65, "DD-r²SCAN": 2.37, "HISS": 2.85, "r²SCAN": 2.48}, "phonon_energy_meV": {"HSE06": 33, "DD-r²SCAN": 35, "HISS": 34, "r²SCAN": 32}, "Huang_Rhys_factor": {"HSE06": 73.0, "DD-r²SCAN": 61.0, "HISS": 76.0, "r²SCAN": 69.0}}], "electron_capture": {"reaction": "Ge_Si–Ge_Si(0) + e⁻ → Ge_Si–Ge_Si(-1)", "centre": "neutral", "energy_released_eV": {"HSE06": 0.78, "DD-r²SCAN": 1.59, "HISS": 0.95, "r²SCAN": 0.62}, "barrier_rests_on_an_extended_curve_in": "HSE06, DD-r²SCAN, HISS and r²SCAN", "barrier_on_the_curves_eV": {"HSE06": "0.3 to 0.4, by where the extension begins"}, "Marcus's_barrier_eV": {"HSE06": 0.34, "DD-r²SCAN": 0.11, "HISS": 0.33, "r²SCAN": 0.37}, "absorbed_light_that_frees_the_carrier_eV": {"HSE06": 3.52, "DD-r²SCAN": 4.63, "HISS": 3.95, "r²SCAN": 3.25}, "direct_multiphonon_cross_section_at_300_K_cm²": {"DD-r²SCAN": 2.7e-14, "HISS": 1.4e-18, "r²SCAN": 6.3e-19}, "its_range_among_the_hybrids_in_decades": 4.3, "in_HSE06": {"coupling_eV_per_u½Å": 0.15, "coupling_taken_at": "Ge_Si–Ge_Si(-1)", "Sommerfeld_factor_at_300_K": 1.0}}, "hole_capture": {"reaction": "Ge_Si–Ge_Si(-1) + h⁺ → Ge_Si–Ge_Si(0)", "centre": "attractive", "energy_released_eV": {"HSE06": 7.04, "DD-r²SCAN": 8.99, "HISS": 8.02, "r²SCAN": 5.99}, "barrier_on_the_curves_eV": {"HSE06": "over 2.5", "DD-r²SCAN": "over 2.5", "HISS": "over 2.5"}, "Marcus's_barrier_eV": {"HSE06": 1.76, "DD-r²SCAN": "over 2.5", "HISS": 2.22, "r²SCAN": 1.15}, "emitted_light_eV": {"HSE06": 4.3, "DD-r²SCAN": 5.95, "HISS": 5.03, "r²SCAN": 3.35}, "its_width_at_0_K_eV": {"HSE06": 0.75, "DD-r²SCAN": 0.78, "HISS": 0.77, "r²SCAN": 0.73}, "doubts_on_the_cross_section": "An attractive centre often captures much faster through its hydrogen-like states.", "direct_multiphonon_cross_section_at_300_K_cm²": {"HSE06": "under 1e-24", "DD-r²SCAN": "under 1e-24", "HISS": "under 1e-24", "r²SCAN": "under 1e-24"}, "in_HSE06": {"coupling_eV_per_u½Å": 0.017, "coupling_taken_at": "Ge_Si–Ge_Si(-1)", "Sommerfeld_factor_at_300_K": 63.0}}, "agreement_between_methods": {"the_level_lies": {"in the gap's upper half": "HSE06, DD-r²SCAN, HISS and r²SCAN"}, "the_lower_barrier_on_the_curves_is": {"the electron's": "DD-r²SCAN, HISS and r²SCAN"}, "the_electron's_capture_is": {"not inverted": "HSE06, DD-r²SCAN, HISS and r²SCAN"}, "the_hole's_capture_is": {"inverted": "HSE06, DD-r²SCAN, HISS and r²SCAN"}, "range_of_λ_among_the_hybrids_as_percent_of_its_mean": 8}, "atoms_in_HSE06": {"orbital_that_takes_the_carrier": "By Löwdin's projections at x = 0.6 and one k-point, which can make like atoms differ, it has 41% on Ge1 (mostly s), 17% on O4 (mostly p), 11% on O2 (mostly p) and 8% on Ge2 (mostly s), and 2% on the half of the atoms that is furthest from the defect.", "bonds_and_near_distances_that_change_most_Å_from_0_to_-1": ["O4–Ge1 1.730 → 1.921", "O2–Ge1 1.721 → 1.852", "O5–Ge1 1.726 → 1.801", "O3–Ge1 1.722 → 1.790", "Si1–O5 1.611 → 1.582", "O6–Ge2 1.726 → 1.755"], "columns": "atom | place at x = 0, in Å from the defect's middle | move to x = 1, in Å | moments at x = 0 and 1, in μB | Bader charges likewise", "nearest_atoms": ["Ge1 | -0.49 1.18 0.93 | 0.20 -0.11 -0.09 | 0.00 0.39 | 2.63 2.01", "Ge2 | 0.49 -1.18 -0.93 | -0.16 0.04 0.03 | 0.00 0.05 | 2.63 2.56", "O1 | -0.52 -2.45 -1.51 | 0.08 -0.15 0.05 | 0.00 0.00 | -1.50 -1.52", "O2 | 1.12 1.39 1.50 | -0.07 0.41 0.39 | 0.00 0.15 | -1.50 -1.50", "O3 | -1.07 2.69 0.33 | 0.05 -0.08 -0.02 | 0.00 0.03 | -1.49 -1.53", "O4 | -0.57 0.07 -0.39 | -0.40 -0.16 -0.14 | 0.00 0.24 | -1.31 -1.24", "O5 | -1.47 0.59 2.22 | 0.05 -0.01 -0.07 | 0.00 0.02 | -1.50 -1.54", "O6 | 1.51 -0.60 -2.19 | -0.11 0.02 0.03 | 0.00 0.01 | -1.50 -1.51", "O7 | 1.48 -1.74 0.38 | -0.06 0.01 -0.03 | 0.00 0.02 | -1.50 -1.52", "Si1 | -2.97 0.86 2.75 | 0.08 -0.02 -0.06 | 0.00 0.00 | 3.35 3.34", "O8 | 2.08 1.94 3.90 | 0.19 -0.11 0.26 | 0.00 0.01 | -1.67 -1.68"]}, "curves_in_HSE06": {"columns": "x | Q in u½Å | the cell's energy in eV above its own minimum, of Ge_Si–Ge_Si(0) | of Ge_Si–Ge_Si(-1). Brackets mark a point that the curve leaves out, as one charge's electrons are changing their state there or before it, and a dash one that wasn't obtained.", "points": ["-0.90 | -4.39 | 2.635 | (3.614)", "-0.69 | -3.35 | 1.430 | (2.473)", "-0.47 | -2.29 | 0.625 | (1.701)", "-0.24 | -1.17 | 0.153 | (1.228)", "0.00 | 0.00 | 0.000 | (1.005)", "0.20 | 0.98 | 0.099 | (0.916)", "0.40 | 1.96 | 0.388 | (0.742)", "0.60 | 2.94 | 0.868 | 0.420", "0.80 | 3.92 | 1.541 | 0.120", "1.00 | 4.90 | 2.406 | 0.000", "1.22 | 5.98 | 3.573 | 0.163", "1.42 | 6.97 | 4.813 | 0.599", "1.65 | 8.07 | 6.348 | 1.386", "1.90 | 9.29 | 8.191 | 2.573"]}, "host_crystal": {"primitive_cell_Å": ["4.9192 0.0000 0.0000", "-2.4596 4.2602 0.0000", "0.0000 0.0000 5.4160"], "supercell_matrix": [[-2, 1, 0], [-2, -3, 0], [2, 1, 2]], "nearest_image_Å": 13, "means_over_directions_in_r²SCAN": {"optical_permittivity": 2.4, "static_permittivity": 4.5, "mean_longitudinal_optical_phonon_meV": 124}, "masses_of_one_band_and_valley_in_HSE06": {"electron": {"density_of_states": 0.49, "harmonic_mean": 0.49}, "hole": {"density_of_states": 4.2, "harmonic_mean": 3.0}}}, "notes_on_the_results": {"notes_with_values_in_HSE06_unless_they_name_another_method": ["Ge_Si–Ge_Si(-1) is never the lowest charge (a negative U), by at least 0.61 eV: 0 and -2 are equal at 6.43 eV from the valence band's edge.", "In HSE06, HISS and r²SCAN the curves leave out one or more points at or between the minima, from where the energy or slope breaks from their trend, so barriers beyond that are less sure.", "In DD-r²SCAN and HISS an atom moves by over 0.6 Å, so one straight vibration describes the change only roughly.", "A level that involves a strongly relaxed state can depend on the cell. "]}, "run_times": ["HSE06 relaxation and search for lower electronic states in our DFT code, 3 runs (144 atoms): 21 to 26 s each on one H100.", "HSE06 in our DFT code: both charges' relaxations, the points of both curves, and the searches for lower electronic states (144 atoms): 137 s on one H100.", "HSE06 relaxation of the perfect supercell, and band edges in the primitive cell, in our DFT code (144 atoms): 15 s on one H200.", "HSE06 electron–phonon couplings with the band edges in our DFT code (144 atoms): 102 s on one H100.", "DD-r²SCAN in our DFT code: both charges' relaxations, the points of both curves, and the searches for lower electronic states (144 atoms): 218 s on one H100.", "DD-r²SCAN relaxation of the perfect supercell, and band edges in the primitive cell, in our DFT code (144 atoms): 14 s on one H200.", "HISS in our DFT code: both charges' relaxations, the points of both curves, and the searches for lower electronic states (144 atoms): 190 s on one H100.", "HISS relaxation of the perfect supercell, and band edges in the primitive cell, in our DFT code (144 atoms): 24 s on one H200.", "r²SCAN in our DFT code: both charges' relaxations, the points of both curves, and the searches for lower electronic states (144 atoms): 619 s on 32 vCPUs (AMD EPYC 9755).", "r²SCAN relaxation of the perfect supercell, and band edges in the primitive cell, in our DFT code (144 atoms): 10 s on 32 vCPUs (AMD EPYC)."]}